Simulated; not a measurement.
{"title": "CHF₃ breaking its C–F bond, on bare IrO₂(110)", "sort": "an etchant's dissociation", "process": "chemical etching, by neutral molecules or atoms in a vacuum, with no ions, light or solvent", "equation": "the surface + CHF₃(g) → CHF (on 1 O) + 2 F (each on 1 Ir)", "notation": "A star marks an atom that is bound to the rest of the solid, a dot a dangling bond, and (g) one molecule or atom in the gas.", "surface": "bare IrO₂(110).", "molecules": ["CHF₃, trifluoromethane"], "series": [{"series": "A molecule breaks one of its bonds on a bare surface (the surface: bare IrO₂(110))", "what_changes": "the etchant", "here": "CHF₃"}, {"series": "A molecule breaks one of its bonds on a bare surface (the etchant: CHF₃)", "what_changes": "the surface and its site", "here": "bare IrO₂(110)"}], "method": {"slab": "The slab was cut from the bulk crystal, with 3 trilayers. The lowest is held at the bulk's places. For this record DFT relaxed all but the 36 held atoms of the slab's 108 (Ir₃₆O₇₂), in a periodic cell of 11.40 by 11.40 Å at 113° (1.20 nm²) that is 25 Å high.", "dft": "Plane-wave PAW DFT, with a cutoff of 570 eV (around which the plane waves fade out), a 3×3 mesh of k-points centred on Γ, Gaussian smearing of 0.2 eV and a dipole correction. Each gas is one molecule in a box, at the same cutoff. Structures were converged on r²SCAN+rVV10's own forces, to 0.03 eV/Å unless a doubt says otherwise, by our optimiser, in which a learned potential only chooses the next point. Each energy is then a single point with a search for lower electronic states, magnetic ones included. The values in rev-vdW-DF2 and RPBE are such single points on r²SCAN+rVV10's structures, and not those methods' own minima or saddles. RPBE has no dispersion term, so can put a state that dispersion binds, as it does a large adsorbed molecule, far too high.", "search": "Paths were searched with the potential PET-MAD (PET-MAD-S 1.6, learned from r²SCAN without spin), with D3(BJ) added. From 4 choices of reacting atoms it relaxed 98 poses with the bonds half made, tried to climb from 16 of them to saddles, and drove the bonds from 10 other starts, and found 9 paths, repeats included. The choices were of these sorts: with only F drawn to Ir; with F drawn to Ir and C to O; with F drawn to Ir and C to Ir. 5 of the lowest paths were then tried in DFT. The record gives one that runs downhill from the gas if there is one, and otherwise the lowest, preferring those without side reactions. Each saddle has a negative curvature in DFT, and was followed down on both sides. A lower path, or another reaction altogether, may exist. Any barrier between the gas and the path's start wasn't searched for in DFT. Beside those counts, a second search from 40 new starts, with another learned potential, offered DFT one further path. The lowest product was sought from poses of the whole gas, and then by 380 relaxations in another learned potential, with the fragments set down at random sites or as in like cases' products. DFT relaxed 6 of the forms that those searches gave. The times that are listed leave out those searches' runs on the potentials.", "zero_point_terms": "They are harmonic, from the vibrations of 14 atoms at and around the reacting bonds, with all the others held.", "warnings": "The optimiser's points go through the program's interface for dynamics, which can warn of a trajectory's energy whenever the search jumps to an unrelated structure. A real change of electronic state at a given structure shows against its single point, and is then listed as a doubt."}, "known_errors": ["This sort of step hasn't been checked against measurements. Where 17 saddles from the same search were set against experiments, mostly for small molecules on silicon and metals, r²SCAN+rVV10's energy from the gas was off by 0.38 eV on average (70% of their mean size), and too low in 16. In a related check of 14 measured bonds of H, O, Cl and I atoms to metals, r²SCAN+rVV10 overbound by a mean 12% (28% in the four with a halogen), where RPBE erred by 5%.", "In a random 44 steps with a whole barrier, a harder search from another seed moved that by a mean 0.04 eV (3%), and lowered no highest saddle by over 0.05 eV, but in two it found only a barrier 0.3 or 0.5 eV (5 or 48%) higher. Of eight with a partial or stray path, it lowered one by 1.05 eV (75% of those barriers' mean). Of 11 with no barrier, it gave a saddle in one. ", "Energies are electronic ones, extrapolated to no smearing, with no zero-point, thermal or entropy terms and no spin–orbit coupling. They hold for this slab and coverage, and the slab's size wasn't varied for this case."], "doubts": ["Some of these results are doubtful; see the notes after them."], "reacting_bonds": {"mechanism_searched": "One C–F bond parts. The halves were drawn towards open atoms of the surface, but are free to end anywhere, or to part further.", "site_and_mechanism": "with F drawn to Ir and C to O", "bonds_to_break": ["F111–C109"], "pairs_that_the_search_drew_together": ["Ir79–F111", "O107–C109"]}, "outcome": "One saddle was found on the path. The lowest product found with no other bond of the gas parted is CHF₂ (on 1 Ir and 1 O) + F (on 1 Ir).", "values": [{"quantity": "barrier", "definition": "The energy of the saddle less that of the path's start.", "eV": {"r²SCAN+rVV10": 1.45, "rev-vdW-DF2": 1.16, "RPBE": 1.05}, "agreement": "The slab's 2 methods with dispersion span 0.29 eV, or 20% of r²SCAN+rVV10's value.", "zero_point_term_to_add_eV": {"r²SCAN+rVV10": -0.07}}, {"quantity": "saddle's energy from the gas", "definition": "The energy of the saddle less that of the reactants apart. It's negative where the saddle lies below the gas's level.", "eV": {"r²SCAN+rVV10": 0.46, "rev-vdW-DF2": 0.56, "RPBE": 1.25}, "agreement": "The slab's 2 methods with dispersion agree on the sign, and span 0.10 eV, or 22% of r²SCAN+rVV10's value. RPBE, without dispersion, has the same sign as r²SCAN+rVV10.", "zero_point_term_to_add_eV": {"r²SCAN+rVV10": -0.03}}, {"quantity": "reverse barrier", "definition": "The energy of the saddle less that of the path's end.", "eV": {"r²SCAN+rVV10": 3.15, "rev-vdW-DF2": 2.76, "RPBE": 2.6}, "agreement": "The slab's 2 methods with dispersion span 0.39 eV, or 12% of r²SCAN+rVV10's value.", "zero_point_term_to_add_eV": {"r²SCAN+rVV10": -0.05}}, {"quantity": "largest rise", "definition": "Each method's own largest rise from one state to a later one, between the reactants and the products, among the states that it calculated. In r²SCAN+rVV10 it's from the path's start to the saddle.", "eV": {"r²SCAN+rVV10": 1.45, "rev-vdW-DF2": 1.16, "RPBE": 1.25}, "agreement": "The slab's 2 methods with dispersion span 0.29 eV, or 20% of r²SCAN+rVV10's value.", "zero_point_term_to_add_eV": {"r²SCAN+rVV10": -0.07}}, {"quantity": "adsorption energy", "definition": "The energy of the path's start less that of the reactants apart. It's negative where the gas binds, before it reacts. Only places near the reacting sites were searched.", "eV": {"r²SCAN+rVV10": -0.98, "rev-vdW-DF2": -0.6, "RPBE": 0.2}, "agreement": "The slab's 2 methods with dispersion agree on the sign, and span 0.38 eV, or 39% of r²SCAN+rVV10's value. RPBE, without dispersion, has the opposite sign to r²SCAN+rVV10.", "zero_point_term_to_add_eV": {"r²SCAN+rVV10": 0.04}}, {"quantity": "reaction energy", "definition": "The energy of the path's end less that of the reactants apart. It's negative where the step releases energy. The product is the minimum in which this path ends, and may not be the lowest.", "eV": {"r²SCAN+rVV10": -2.69, "rev-vdW-DF2": -2.2, "RPBE": -1.35}, "agreement": "The slab's 2 methods with dispersion agree on the sign, and span 0.49 eV, or 18% of r²SCAN+rVV10's value. RPBE, without dispersion, has the same sign as r²SCAN+rVV10.", "zero_point_term_to_add_eV": {"r²SCAN+rVV10": 0.02}}, {"quantity": "reaction energy to the lowest product found, with no further reaction", "definition": "The energy of the same bond's splitting, to the lowest product of a separate search over sites and conformers, which a learned potential proposed and DFT relaxed. No path to that product was calculated. This case's series take this value. In it C109 is bonded to H110, O105, F113 and F112; F111 is bonded to Ir83. The path's own product is lower, but has reacted further.", "eV": {"r²SCAN+rVV10": -2.67, "rev-vdW-DF2": -2.18, "RPBE": -1.24}, "agreement": "The slab's 2 methods with dispersion agree on the sign, and span 0.49 eV, or 18% of r²SCAN+rVV10's value. RPBE, without dispersion, has the same sign as r²SCAN+rVV10."}], "rate_constants": {"about": "log₁₀ of rates in s⁻¹ over one saddle at one site, by harmonic transition-state theory. Each takes its method's energies, and r²SCAN+rVV10's quantum vibrations of the atoms that the zero-point terms cover, with those under 50 cm⁻¹ raised to that. The spread is that of the methods with dispersion. It isn't the whole error, since tunnelling, other paths, anharmonic motion and the other atoms' entropy are left out. None is given where a barrier is too low for the theory, or from a molecule that the method binds by under 3kT. They haven't been checked against measurements, and aren't rates of growth or etching.", "tables": [{"of": "From the gas over the saddle. It's for a free site and an ideal gas at 1 Torr, and holds while adsorbed molecules mostly desorb again. None is given where they would mostly fill the site.", "rates": [{"celsius": 25, "log10_per_second": {"r²SCAN+rVV10": null, "rev-vdW-DF2": -8.2, "RPBE": -20.0}}, {"celsius": 250, "log10_per_second": {"r²SCAN+rVV10": -3.0, "rev-vdW-DF2": -3.9, "RPBE": -10.6}, "spread_in_decades": 0.9}, {"celsius": 600, "log10_per_second": {"r²SCAN+rVV10": -0.9, "rev-vdW-DF2": -1.4, "RPBE": -5.5}, "spread_in_decades": 0.5}]}, {"of": "From the path's start over the saddle. The molecule can desorb instead, so this doesn't rank gases by how readily they react.", "rates": [{"celsius": 25, "log10_per_second": {"r²SCAN+rVV10": -10.5, "rev-vdW-DF2": -5.7, "RPBE": null}, "spread_in_decades": 4.8}, {"celsius": 250, "log10_per_second": {"r²SCAN+rVV10": -0.3, "rev-vdW-DF2": 2.4, "RPBE": null}, "spread_in_decades": 2.7}, {"celsius": 600, "log10_per_second": {"r²SCAN+rVV10": 5.2, "rev-vdW-DF2": 6.8, "RPBE": null}, "spread_in_decades": 1.6}]}, {"of": "Backwards from the path's end over the saddle.", "rates": [{"celsius": 25, "log10_per_second": {"r²SCAN+rVV10": -39.2, "rev-vdW-DF2": -32.6, "RPBE": -30.0}, "spread_in_decades": 6.6}, {"celsius": 250, "log10_per_second": {"r²SCAN+rVV10": -16.5, "rev-vdW-DF2": -12.7, "RPBE": -11.3}, "spread_in_decades": 3.8}, {"celsius": 600, "log10_per_second": {"r²SCAN+rVV10": -4.4, "rev-vdW-DF2": -2.2, "RPBE": -1.3}, "spread_in_decades": 2.2}]}]}, "notes": ["In rev-vdW-DF2 the atoms' moments differ much from r²SCAN+rVV10's in the path's end.", "In RPBE the atoms' moments differ much from r²SCAN+rVV10's in the path's end."], "states": {"about": "All of these are r²SCAN+rVV10's, unless a key names another method. An atom's number is its place in the cell, and a bonded neighbour is any atom within about 1.3 times the sum of the covalent radii, which at a saddle can be a mere contact. Energies count from the surface before the step, with any arriving gas far away. An imaginary wavenumber is from DFT's curvature along a direction that the optimiser's model gave, so its size is a lower limit. Stiff vibrations are the harmonic ones above 1300 cm⁻¹, of the atoms around the reacting bonds alone. Atoms' moments are Hirshfeld's. Where a molecule has no bound empty level, its LUMO is a state of its box. A d band's centre is taken from 10 eV below the Fermi level to 5 eV above. The dipole is the whole cell's, and is positive where its positive end is on top.", "in_order": [{"state": "the surface before the step", "is": "a minimum", "bonded_neighbours_Å": {"Ir79": "O67 1.92, O100 1.99, O101 1.99, O93 2.00, O91 2.00", "O107": "Ir88 1.96, Ir89 1.96"}, "bader_charges_e": {"Ir79": 1.64, "O107": -0.81}, "work_function_eV": 6.09, "d_band_centres_from_the_fermi_level_eV": {"Ir79": -2.06}, "dipole_e_Å": -0.02}, {"state": "the arriving gas", "is": "a molecule of CHF₃", "lengths_Å": {"F111–C109": 1.34}, "stiff_vibrations_per_cm": [1378, 1383, 3103], "bonded_neighbours_Å": {"C109": "H110 1.09, F112 1.34, F111 1.34, F113 1.34", "F111": "C109 1.34"}, "bader_charges_e": {"C109": 1.93, "F111": -0.67}, "homo_lumo_gap_eV": {"r²SCAN+rVV10": 9.86}}, {"state": "the path's start", "is": "a minimum", "energy_eV": -0.98, "lengths_Å": {"F111–C109": 1.39, "Ir79–F111": 2.33, "O107–C109": 3.2}, "stiff_vibrations_per_cm": [1400, 3170], "bonded_neighbours_Å": {"Ir79": "O67 1.91, O93 1.99, O100 1.99, O101 2.00, O91 2.00, F111 2.33", "O107": "Ir88 1.97, Ir89 1.97", "C109": "H110 1.09, F112 1.31, F113 1.38, F111 1.39", "F111": "C109 1.39, Ir79 2.33"}, "bader_charges_e": {"Ir79": 1.71, "O107": -0.85, "C109": 1.81, "F111": -0.65, "sum over the atoms from the gas": 0.06}, "work_function_eV": 5.68, "dipole_e_Å": 0.25}, {"state": "the saddle", "is": "a saddle", "energy_eV": 0.46, "lengths_Å": {"F111–C109": 2.38, "Ir79–F111": 1.95, "O107–C109": 2.4}, "imaginary_wavenumber_per_cm": 223, "stiff_vibrations_per_cm": [1457, 3199], "bonded_neighbours_Å": {"Ir79": "F111 1.95, O67 1.95, O101 1.99, O91 1.99, O93 1.99, O100 1.99", "O107": "Ir88 1.99, Ir89 1.99", "C109": "H110 1.08, F112 1.26, F113 1.27", "F111": "Ir79 1.95"}, "bader_charges_e": {"Ir79": 1.89, "O107": -0.88, "C109": 1.64, "F111": -0.63, "sum over the atoms from the gas": 0.0}, "moments_muB": {"cell": 0.19, "Ir79": 0.03, "O107": -0.03, "C109": 0.09, "F111": 0.0}, "work_function_eV": 5.27, "dipole_e_Å": 0.52}, {"state": "the path's end", "is": "a minimum", "energy_eV": -2.69, "lengths_Å": {"F111–C109": 3.8, "Ir79–F111": 1.92, "O107–C109": 1.24}, "stiff_vibrations_per_cm": [1361, 1573, 3197], "bonded_neighbours_Å": {"Ir79": "F111 1.92, O67 1.96, O93 1.99, O91 1.99, O100 2.00, O101 2.00", "O107": "C109 1.24, Ir88 2.14, Ir89 2.16", "C109": "H110 1.09, O107 1.24, F113 1.28", "F111": "Ir79 1.92"}, "bader_charges_e": {"Ir79": 1.92, "O107": -1.18, "C109": 1.72, "F111": -0.61, "sum over the atoms from the gas": 0.04}, "moments_muB": {"cell": 0.19, "Ir79": 0.2, "O107": 0.0, "C109": 0.0, "F111": 0.03}, "work_function_eV": 5.81, "dipole_e_Å": 0.15, "other_bonds_since_the_reactants": "Ir83–F112 formed, and C109–F112 parted"}]}, "structures": {"about": "Positions in Å of the reacting groups and the atoms that hold them, with the vacuum along +z. The minima and saddles are r²SCAN+rVV10's. The slab is periodic in its plane, so two bonded atoms may be printed a cell apart.", "the path's start": "O67 7.93 6.15 11.57; Ir79 7.79 6.00 13.47; Ir83 4.29 0.72 13.46; Ir88 4.72 4.23 13.53; Ir89 7.36 2.48 13.55; O91 9.78 6.12 13.60; O93 7.16 7.88 13.53; O100 5.80 5.85 13.43; O101 8.44 4.11 13.51; O107 6.05 3.40 14.71; C109 6.09 6.20 16.27; H110 5.52 5.33 15.94; F111 7.38 6.14 15.76; F112 6.20 6.32 17.56; F113 5.53 7.36 15.79", "the saddle": "O67 7.88 6.11 11.56; Ir79 7.79 5.97 13.51; Ir83 4.28 0.72 13.46; Ir88 4.71 4.23 13.52; Ir89 7.36 2.48 13.55; O91 9.77 6.11 13.58; O93 7.15 7.86 13.59; O100 5.80 5.85 13.48; O101 8.44 4.09 13.47; O107 6.04 3.38 14.73; C109 5.89 4.81 16.66; H110 5.03 4.36 16.19; F111 7.69 5.78 15.44; F112 6.75 4.14 17.30; F113 5.82 6.04 16.98", "the path's end": "O67 7.88 6.12 11.57; Ir79 7.82 6.03 13.54; Ir83 4.33 0.80 13.52; Ir88 4.69 4.32 13.53; Ir89 7.45 2.49 13.54; O91 9.80 6.17 13.56; O93 7.19 7.92 13.56; O100 5.83 5.92 13.53; O101 8.48 4.15 13.53; O107 5.98 3.29 14.91; C109 5.61 2.82 15.99; H110 4.69 3.12 16.48; F111 7.74 5.92 15.45; F112 4.43 1.00 15.48; F113 6.44 2.13 16.68"}, "notes_on_the_results": {"doubts": ["This thin slab shears by about 0.2 Å across its rows, which a thick one may not.", "By the path's end, C109–F112 parted too. The search didn't ask for that, and the energies include it.", "DFT also followed a path whose top lies 0.64 eV lower. It was passed over for a side reaction or for its product, so there may be an easier way.", "The single point of the saddle has a force of 0.09 eV/Å, where the run that made its structure had 0.01. That run had no spin, and the single point has moments."]}, "run_times": ["search for the step's paths with the learned potential PET-MAD and D3(BJ) (113 atoms): 2,542 s on 16 vCPUs (AMD EPYC).", "starts for a second search with the learned potential PET-MAD and D3(BJ) (113 atoms): 240 s on 8 vCPUs (AMD EPYC).", "searches for saddles and their ends with a learned potential, and not DFT (113 atoms): 57 s on one shared H100.", "single points on a second search's paths with the learned potential PET-MAD and D3(BJ) (113 atoms): 74 s on 4 vCPUs (AMD EPYC).", "r²SCAN+rVV10 relaxation, with the learned potential PET-MAD choosing the steps, 9 runs (108 to 113 atoms): 142 to 683 s each on 16 vCPUs (AMD EPYC, AMD EPYC 9755, Intel Xeon 6975P-C).", "r²SCAN+rVV10 single point, with a search for lower electronic states, 12 runs (108 to 113 atoms): 1,033 to 6,700 s each on 16 vCPUs (AMD EPYC, AMD EPYC 9755, Intel Xeon, Intel Xeon 6975P-C).", "r²SCAN+rVV10 relaxation of a molecule in the DFT code, with the learned potential PET-MAD choosing the steps (5 atoms): 20 s on 8 vCPUs (AMD EPYC).", "r²SCAN+rVV10 single point of a molecule in the DFT code, with a search for lower electronic states (5 atoms): 22 s on 8 vCPUs (AMD EPYC).", "r²SCAN+rVV10 search for saddles and their ends in the DFT code, with the learned potential PET-MAD choosing the steps (113 atoms): 10,466 s on 16 vCPUs (Intel Xeon 6975P-C).", "rev-vdW-DF2 single point, with a search for lower electronic states (113 atoms): 453 s on 32 vCPUs (AMD EPYC 9755).", "RPBE single point, with a search for lower electronic states (113 atoms): 430 s on 32 vCPUs (AMD EPYC 9755).", "rev-vdW-DF2 single point of a molecule in the DFT code, with a search for lower electronic states (5 atoms): 11 s on 8 vCPUs (AMD EPYC).", "RPBE single point of a molecule in the DFT code, with a search for lower electronic states (5 atoms): 7 s on 8 vCPUs (AMD EPYC).", "rev-vdW-DF2 single point, with a search for lower electronic states (108 atoms): 383 s on 16 vCPUs (AMD EPYC).", "RPBE single point, with a search for lower electronic states (108 atoms): 1,458 s on 16 vCPUs (Intel Xeon).", "rev-vdW-DF2 single points on 3 structures in the DFT code, with a search for lower electronic states (113 atoms): 2,247 s on 32 vCPUs (AMD EPYC).", "RPBE single points on 3 structures in the DFT code, with a search for lower electronic states (113 atoms): 1,014 s on 32 vCPUs (AMD EPYC).", "r²SCAN+rVV10 force constants by finite differences in the DFT code, 4 runs (108 to 113 atoms): 3,231 to 7,567 s each on 16 vCPUs (AMD EPYC, Intel Xeon).", "r²SCAN+rVV10 force constants by finite differences in the DFT code (5 atoms): 59 s on 8 vCPUs (AMD EPYC)."]}